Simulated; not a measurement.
{"formula": "Ti4Nb3", "space_group": "I4/mmm", "property": "relaxed structure and formation energy", "method": {"name": "r²SCAN", "program": "dft", "known_error": "On alloys and other crystals with few anions or none in our tests, it missed measured formation enthalpies by 0.05 eV per atom and volumes by 1.5% on average. Its competing phases and elements may have used any of our builds. Put on one zero, their energies agreed within 0.13 meV per atom in nine of ten, but about one magnetic run in fifty ended in another state."}, "notes": ["A learned potential took the relaxation's first steps, and DFT finished it. No distortion of lower symmetry was looked for, except any that an order of spins or orbitals brings, so the crystal may be unstable against one.", "The hull is built from a list of measured and predicted phases of these elements, in the same method. Most of those were relaxed by a learned potential and then loosely by DFT, which in a few left the potential's cell as it was.", "In our tests the cohesive energies of 22 transition metals missed by 0.4 eV per atom on average, and a compound carries its elements' errors in proportion.", "The states at the Fermi level are averaged over about 0.1 eV.", "A label such as Ti1 counts that element's sites, in the structure's order.", "The formation energy is relative to ω-Ti (lower in r²SCAN than its usual form) and bcc Nb.", "r²SCAN can give a metal moments that are too large, or that the real one lacks, and can choose the wrong order."], "caution": "Some of these results are doubtful; see the notes after them.", "structure": {"cell": {"a": 3.291, "c": 22.861}, "sites": [["Ti", "4e", 0, 0, 0.1444], ["Ti", "4e", 0, 0, 0.4311], ["Nb", "2a", 0, 0, 0], ["Nb", "4e", 0, 0, 0.2838]], "relaxed_in": "r²SCAN", "before_relaxation": {"source": "a calculated one from the Alexandria database", "space_group": "I4/mmm", "cell": {"a": 3.292, "c": 22.713}, "sites": [["Ti", "4e", 0, 0, 0.1435], ["Ti", "4e", 0, 0, 0.4324], ["Nb", "2a", 0, 0, 0], ["Nb", "4e", 0, 0, 0.2852]]}}, "values": {"formation_energy_eV_per_atom": 0.048, "energy_above_hull_meV_per_atom": 48, "cohesive_energy_eV_per_atom": 5.39, "band_gap_eV": 0.0, "states_at_fermi_level_per_eV_per_atom": 1.21, "unenhanced_sommerfeld_coefficient_mJ_per_K2_per_mol_of_atoms": 2.85, "density_g_per_cm3": 6.31, "volume_Å3_per_atom": 17.68, "magnetic_order": "antiferromagnetic", "kind_of_order_is_decided_in_this_method": true, "net_moment_μB_per_formula_unit": 0.0, "dimensions_of_bonding": 3, "is_polar": false, "nearest_neighbours_Å": {"Nb–Nb": 2.79, "Ti–Nb": 2.81}, "neighbours": {"Ti1": "6 Nb (4 at 2.85, 1 at 3.19 and 1 at 3.30 Å) and 8 Ti (4 at 2.90 and 4 at 3.29 Å)", "Ti2": "5 Nb (4 at 2.81 and 1 at 3.37 Å) and 9 Ti (4 at 2.90, 1 at 3.15 and 4 at 3.29 Å)", "Nb1": "10 Ti (8 at 2.81 and 2 at 3.30 Å) and 4 Nb at 3.29 Å", "Nb2": "8 Nb (4 at 2.79 and 4 at 3.29 Å) and 6 Ti (4 at 2.85, 1 at 3.19 and 1 at 3.37 Å)"}, "lowest_mixture_of_other_formulas": [{"formula": "Ti", "share_of_atoms": 0.571}, {"formula": "Nb", "share_of_atoms": 0.429}], "energy_above_that_mixture_meV_per_atom": 48}, "notes_on_the_results": {"notes": ["Another structure of this formula, one from OQMD in space group P2_1/m, lies 6 meV per atom above the crystal.", "In its magnetic order, a distortion strains the crystal by up to 0.2%, which is averaged out in the structure that is given."]}, "run_times": {"relaxation_and_ground_state": ["The learned potential PET-MAD, first guess at the structure, which DFT may not use (7 atoms): 10 s on 4 vCPUs (Intel Xeon).", "r²SCAN single point, 25 runs: from 10 s (7 atoms, 256 k-points, light settings) to 94 s (14 atoms, 128 k-points, spin-polarised, light settings) on 4 vCPUs (Intel Xeon), summing to 18 min.", "r²SCAN single point, 4 runs (14 atoms, spin-polarised): from 27 s to 35 s (both of those: 196 k-points, light settings) on 16 vCPUs (Intel Xeon), summing to 2.1 min.", "r²SCAN relaxation, 4 runs (spin-polarised): from 18 s (7 atoms, 324 k-points, 6 steps) to 37 s (7 atoms, 288 k-points, 9 steps) on 16 vCPUs, summing to 1.8 min.", "r²SCAN single point, 4 runs (spin-polarised, light settings): from 55 s (7 atoms, 256 k-points) to 3.0 min (14 atoms, 128 k-points) on 4 vCPUs (Intel Xeon), summing to 7.0 min.", "r²SCAN single point, 2 runs (14 atoms, 196 k-points, spin-polarised, light settings): 97 s to 1.8 min each on 16 vCPUs (Intel Xeon).", "r²SCAN single point with band energies (14 atoms, 432 k-points, bands at 152 k-points, spin-polarised): 87 s on 16 vCPUs (Intel Xeon).", "Together these used 4.0 vCPU-hours."]}}